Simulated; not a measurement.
{"step": "Si2H6* → 2 SiH3*", "covered_by": "CO*, 4 in the cell, or 3.0 a nm²", "face": "Mo₃Si(110)", "about": "Part of a network of reactions for the thermal atomic layer deposition of Mo3Si on itself. The slab was cut from the crystal at rev-vdW-DF2's lattice (a = 4.891 Å), and is 6.7 Å thick, with its lowest 44% of atoms held and Si outermost. In rev-vdW-DF2 it had the lowest surface energy of 15 endings of 5 low-index faces that aren't polar, each in its smallest cell, at chemical potentials midway between those of the film's equilibria with its two neighbouring solids. In rev-vdW-DF2's tests of this slab with Cl, CO and an adatom, a finer k-mesh than the energies' moved an energy of adsorption by up to 0.008 eV (0.5%), a wider cell (where the site was the same) by 0.005 eV (0.3%), and more held layers by 0.05 eV (3.1%), where the percentages are of those energies' mean size.", "method": "Plane-wave PAW DFT in our DFT code. rev-vdW-DF2 made the structures and vibrations, from starts that learned potentials proposed, and r²SCAN+rVV10, optB88-vdW and RPBE are single points on those structures. optB88-vdW is close kin to rev-vdW-DF2, so their agreement shows little. RPBE has no dispersion, so it binds large fragments too weakly, to the slab and to each other. A star marks what is adsorbed. Energies are electronic, with no zero-point energy unless they say so. PET-MAD ran with D3 dispersion. The slab is Mo48Si24, with its lowest 32 atoms held, in a cell of 1.35 nm² by 25 Å, with a dipole correction. Its k-mesh is 2×2 shifted for structures and 3×3 shifted for energies, which are extrapolated from a Gaussian smearing of 0.2 eV. Each energy had a search for lower electronic states. rev-vdW-DF2's also tested for a magnet, and the other methods have spin only where it found one. In a bond or a structure the slab's atoms are marked (s) and the layer's (l), and z is from the slab's highest atom under the layer alone. Atoms count as bonded within 1.22 times the sum of their covalent radii plus 0.1 Å, and hollows of different stacking aren't told apart. Wavenumbers are with the slab held still, so by the reduced mass the stretch of a bond to one of its atoms is too low, by up to about half where that atom is much the lighter. The layer is held still too, so the stretch of a heavy atom's bond to one of its light atoms can be several times too low. The layer's copies are spectators, and whatever the equation names is added to them. Every structure has that same count, which stay whole on the slab but are arranged anew, and its energy is taken against the layer alone, as its own search arranged it, which needn't be the lowest way. What is added can squeeze the spectators into the rest of a small cell, which can cost more than on a wide face at this coverage. Only a metal atom that is added, bare or in a complex, may bond to spectators, and not if one of its ligands is their like. Any other bond to one counts as another species, and so as another step. Whether such a layer would form, or last at a process's temperature, isn't tested here. Each reactant and product is at its lowest found, in a cell of its own with the whole layer. But Si2H6* was sought by landing the free molecule, so a lower form may lie behind a barrier. A path may pass through such a form, and the values still count from the given one.", "the_layer_alone_in_rev-vdW-DF2": {"copies_by_their_bonds": {"C to 1 Mo": 4}}, "search": "The learned potential PET-MAD began 18 scans and 40 guesses with the bonds half made, tried tops in 64 further arrangements of the spectators, and refined the lowest. DFT tried 4 of its lowest paths, and a lower one may exist. Moves between sites, of the spectators too, are taken to be faster than the step.", "known_errors": ["Against 15 barriers of small molecules on Ru, Rh, Ir and NiAl, derived from measurements (three are those of functionals that match molecular beams, one of them RPBE), the mean absolute error was 0.41 eV (46% of the mean size) in rev-vdW-DF2, 0.50 (55%) in r²SCAN+rVV10, 0.35 (39%) in optB88-vdW and 0.16 (18%) in RPBE. On average rev-vdW-DF2 put the 7 from the gas 0.56 eV (77%) too low, the 5 splittings on the surface 0.29 eV (31%) too low and the 3 recombinations 0.28 eV (22%) too high. In rev-vdW-DF2, 29 differences between them of over 0.2 eV (0.87 on average) were 58% off, and 86% had the right sign. So rev-vdW-DF2 missed our pass mark (0.2 eV and 25%, with differences under 50% off and 85% right in sign). RPBE met it. Trends between faces are barely tested. No measured case had a halogen, a precursor or a large ligand, or was on Mo or a silicide.", "That check is of clean faces. Among spectators only two values were checked, water's binding among O on Ru and CO's barrier to burning among O on Rh (with 0.44 of a layer, against the measured 0.5), and the mean absolute error was 0.18 eV (20% of the mean size) in rev-vdW-DF2, 0.33 (37%) in r²SCAN+rVV10, 0.18 (21%) in optB88-vdW and 0.27 (30%) in RPBE. These are too few for a pass.", "A lower arrangement may exist. A fragment that is no step's reactant has seldom had such a start.", "Of 161 random states and tops on covered faces, a search twice as long from another seed found one lower by over 0.1 eV for 29 (18%), by 1.12 eV at most, and only a higher one for 25. It found one for 1 of the 2 that had none.", "In 14 random cases with no spin in the narrower cells, VASP's r²SCAN+rVV10 gave the saddles' heights over their two ends within 0.008 eV of this program's on average (1.0% of their mean size), and 0.04 eV at worst."], "outcome": "The top is a saddle that was converged on DFT's forces, with a negative curvature along its mode. DFT relaxations from its two sides gave the structures before and after it. Those could stop at 0.05 eV/Å, so either may be a shelf and no true minimum.", "top_above_the_reactants_eV": {"covered": {"rev-vdW-DF2": 0.13, "r²SCAN+rVV10": 0.15, "optB88-vdW": 0.13, "RPBE": 0.1, "range": "0.05 eV, 39% of their mean size (0.02 eV without RPBE)"}, "clean": {"rev-vdW-DF2": 0.1, "r²SCAN+rVV10": 0.12, "optB88-vdW": 0.1, "RPBE": 0.11}}, "top_above_the_free_molecule_eV": {"covered": {"rev-vdW-DF2": -1.6, "r²SCAN+rVV10": -1.72, "optB88-vdW": -1.42, "RPBE": -0.63, "range": "1.09 eV, 81% of their mean size (0.30 eV without RPBE)", "signs": "agree"}, "clean": {"rev-vdW-DF2": -1.62, "r²SCAN+rVV10": -1.74, "optB88-vdW": -1.43, "RPBE": -0.71}}, "top_above_the_products_eV": {"covered": {"rev-vdW-DF2": 0.84, "r²SCAN+rVV10": 0.99, "optB88-vdW": 0.65, "RPBE": 0.85, "range": "0.34 eV, 41% of their mean size (0.34 eV without RPBE)"}, "clean": {"rev-vdW-DF2": 0.84, "r²SCAN+rVV10": 1.01, "optB88-vdW": 0.67, "RPBE": 0.76}}, "rise_of_the_top_from_the_clean_face_eV": {"rev-vdW-DF2": 0.03, "r²SCAN+rVV10": 0.02, "optB88-vdW": 0.01, "RPBE": 0.08, "range": "0.07 eV, of values near zero (0.02 eV without RPBE)", "signs": "too near zero to tell"}, "entrance": "PET-MAD pressed the molecule through the layer onto the slab and lifted it off in several ways, and DFT relaxed only the highest point of the lowest one or two, with the height of its centre held and springs that keep its bonds from stretching far, which can raise it. A point whose layer then moved by over 0.8 Å is passed over, so the easiest way in may be lower. It lay 4.1 Å from the slab, and at -0.16 eV against the free molecule in rev-vdW-DF2. So no clear barrier over the gas was seen, but the potential may hide one further in.", "rates": {"about": "By transition-state theory, at kT/h over the highest in free energy of the top and the two sides, with no tunnelling, diffusion or count of equivalent paths. Where two fragments meet, a constant is per site, and is to be multiplied by both coverages. The adsorbate's atoms vibrate harmonically on a rigid slab, with imaginary modes and those under 50 cm⁻¹ raised to that, which understates the entropy of what is loosely bound. They leave out the layer's own vibrations and the entropy of its arrangements.", "°C": [200, 300, 400], "forward": {"rev-vdW-DF2_zero_point_change_to_the_top_eV": 0.0, "rev-vdW-DF2_prefactor_over_the_top_at_300_°C_per_s": "3.6e+12", "log10_rate_constant_per_s": {"rev-vdW-DF2": [11.2, 11.4, 11.6], "r²SCAN+rVV10": [10.9, 11.2, 11.4], "optB88-vdW": [11.1, 11.4, 11.6], "RPBE": [11.4, 11.6, 11.8], "range": [0.5, 0.4, 0.4], "range_without_RPBE": [0.3, 0.2, 0.2]}}, "backward": {"rev-vdW-DF2_zero_point_change_to_the_top_eV": 0.04, "rev-vdW-DF2_prefactor_over_the_top_at_300_°C_per_s": "5.0e+12", "log10_rate_constant_per_s": {"rev-vdW-DF2": [3.2, 4.9, 6.0], "r²SCAN+rVV10": [1.7, 3.6, 5.0], "optB88-vdW": [5.3, 6.6, 7.5], "RPBE": [3.2, 4.8, 6.0], "range": [3.6, 3.0, 2.5], "range_without_RPBE": [3.6, 3.0, 2.5]}}, "from_the_gas": {"about": "Of an ideal gas that is trapped at every collision, and then either leaves or takes this step, on 15 sites a nm². It assumes a free way to where the path begins, which may be a ready hole in the layer, so the real chance may be orders of magnitude lower.", "collisions_per_site_and_s_at_10_Pa": [10000.0, 9300.0, 8600.0], "log10_chance_per_collision_if_the_way_in_is_free": {"rev-vdW-DF2": [0.0, 0.0, 0.0], "r²SCAN+rVV10": [0.0, 0.0, 0.0], "optB88-vdW": [0.0, 0.0, 0.0], "RPBE": [0.0, -0.4, -0.9], "range": [0.0, 0.4, 0.9], "range_without_RPBE": [0.0, 0.0, 0.0]}}}, "in_rev-vdW-DF2": {"apart": {"Si2H6*": "Si to 2 Mo and 2 Si; H to 1 Mo; Si to 1 Mo and 1 Si; H to 1 Si", "SiH3*": "Si to 2 Mo and 2 Si; H to 1 Mo (×2)"}, "along_the_path": {"before": {"eV_against_the_top_on_the_structures_mesh": -0.14, "parting_Si1–Si5_Å": 2.91, "bonded": "Si to 2 Mo and 2 Si; H to 1 Mo (×2); Si to 2 Mo and 1 Si"}, "top": {"eV_against_the_top_on_the_structures_mesh": 0.0, "parting_Si1–Si5_Å": 3.27, "bonded": "Si to 2 Mo and 2 Si; H to 1 Mo (×2); Si to 2 Mo and 1 Si"}, "after": {"eV_against_the_top_on_the_structures_mesh": -0.64, "parting_Si1–Si5_Å": 4.84, "bonded": "Si to 2 Mo and 2 Si (×2); H to 1 Mo (×2)"}}, "at_the_top": {"bonds_to_the_slab_Å": {"Si1–Mo(s)": [2.57, 2.71], "Si1–Si(s)": [2.74, 2.78], "H3–Mo(s)": [1.84], "Si5–Si(s)": [2.4], "Si5–Mo(s)": [2.69, 3.03], "H6–Mo(s)": [1.86]}, "own_bonds_Å": {"Si1–H2": 1.51, "Si1–H3": 1.67, "Si1–H4": 1.51, "Si5–H6": 1.63, "Si5–H7": 1.5, "Si5–H8": 1.49}, "bader_charge_e": -0.35, "bader_charges_e": {"Si1": 1.58, "H2": -0.63, "H3": -0.56, "H4": -0.62, "Si5": 1.7, "H6": -0.58, "H7": -0.62, "H8": -0.62}, "work_function_eV": {"the_layer_alone": 5.27, "with_it": 5.13}, "wavenumbers_cm-1": "112i 122 154 201 271 279 328 458 478 542 587 598 643 772 923 978 1297 1357 1454 1496 2036 2061 2066 2142", "to_the_nearest_spectators_Å": ["Si1–C(l) 3.78", "H2–O(l) 4.67", "Si5–C(l) 5.39"], "structure_Å": "Si1 0.00 0.00 1.73; H2 -0.11 -1.25 2.57; H3 -1.62 0.06 1.34; H4 -0.12 1.12 2.73; Si5 2.89 -1.52 1.85; H6 2.60 -3.07 1.44; H7 4.18 -1.71 2.59; H8 1.92 -1.29 2.95; Mo(s) -1.54 -0.09 -0.49; Mo(s) 1.54 0.11 -0.32; Si(s) 0.07 -2.09 -0.04; Si(s) 0.04 2.16 -0.03; Mo(s) 2.47 -2.91 -0.41; Si(s) 4.05 -0.67 -0.07; C(l) -2.34 2.97 1.59; O(l) -2.30 -5.37 2.72; C(l) 6.42 -5.59 1.60"}}, "notes": ["On the clean face, the Si–Si distance is already 2.95 Å in the minimum before the saddle, which is past what counts as a bond. "], "run_times": ["a search for a fragment's layers with the learned potential PET-MAD (112 atoms): 2,717 s on 16 vCPUs (AMD EPYC).", "anneals by molecular dynamics, and relaxations with a learned potential, and not DFT (80 atoms): 145 s on one shared H100.", "relaxations with a learned potential, and not DFT (80 atoms): 2 s on one shared H100.", "rev-vdW-DF2 relaxation of a slab in our DFT code, 5 runs (80 atoms): 59 to 289 s each on 16 vCPUs (AMD EPYC, Intel Xeon).", "rev-vdW-DF2 single point on a slab in our DFT code, with a search for lower electronic states, 4 runs (80 to 88 atoms): 67 to 487 s each on 16 vCPUs (AMD EPYC, Intel Xeon).", "a search for a fragment's poses with the learned potential PET-MAD (80 atoms): 496 s on 16 vCPUs (AMD EPYC).", "a search for a step's saddles with the learned potential PET-MAD, 2 runs (80 to 88 atoms): 965 to 2,130 s each on 16 vCPUs (AMD EPYC, Intel Xeon).", "a search for a fragment's poses among spectators with the learned potential PET-MAD (88 atoms): 583 s on 16 vCPUs (AMD EPYC).", "rev-vdW-DF2 search for a saddle and its ends in our DFT code, with the learned potential PET-MAD choosing the steps (88 atoms): 1,187 s on 16 vCPUs (Intel Xeon).", "r²SCAN+rVV10 single point on a slab in our DFT code, with a search for lower electronic states, 2 runs (80 to 88 atoms): 138 to 291 s each on 16 vCPUs (AMD EPYC, Intel Xeon).", "optB88-vdW single point on a slab in our DFT code, with a search for lower electronic states, 2 runs (80 to 88 atoms): 58 to 60 s each on 16 vCPUs (AMD EPYC).", "RPBE single point on a slab in our DFT code, with a search for lower electronic states, 2 runs (80 to 88 atoms): 67 to 190 s each on 16 vCPUs (Intel Xeon).", "rev-vdW-DF2 force constants of an adsorbate by finite differences in our DFT code, 2 runs (88 atoms): 327 to 343 s each on 16 vCPUs (AMD EPYC)."]}